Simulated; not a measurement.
{"formula": "Sr3HoRhO6", "space_group": "R-3c", "property": "orbital make-up of the electronic states", "method": {"name": "r²SCAN, with Löwdin's projections of the states", "program": "our DFT code", "known_error": "In our tests on 61 crystals, our DFT code and VASP agreed within 0.05 eV on a centre and 1 point on a share nine times in ten, but another choice of orbitals often changes a share by 10 to 60% of itself, and typically moves a centre by 0.1 eV, or by 0.3 for an early metal's d and 0.7 for a metal's p."}, "notes": ["Our DFT code projects the states on free atoms' orbitals, made orthogonal by Löwdin's method, and our own script averages over energy, so counts and shares are approximate.", "A shell's centre is the mean energy of the middle 80% of its filled states, over all its element's atoms, and its marks are the means around their 10% and 90% points. Its count includes its share of the bonds, so a formally empty shell has one too.", "What a shell has below the lowest energy that is counted, as in the 2s bands of N, O and F, is left out, so its count can be short.", "Energies are from the valence-band top, and states are counted down to −12 eV. A shell may have gaps between its marks, so its centre is a mean and needn't be a level. Weight in a distant band can pull a mark far out, and the centre too.", "The shares of the highest filled and the lowest empty state are means over any states that are degenerate with them. Those within 0.3 eV can differ, since a flatter band nearby can outweigh that state.", "The rest of the states lies in shells that aren't named, such as most elements' outer s, or in no orbital, as between the atoms. Most metals' empty p shells aren't projected on, so their neighbours' counts and shares take in part of that weight.", "The empty d shell of Sr is projected on for the shares, and not for the counts.", "The d shells of Sr and Ho are wide enough to take in part of the neighbours' states, so their weight in the filled states can be too high.", "The remaining notes are on the crystal's structure and ground state.", "Ho is calculated as trivalent, with its 4f electrons held in the core, so their moment and levels are left out. Its PAW file is pslibrary's, regenerated with an added f projector that was set by agreement with VASP.", "The gap in r²SCAN is usually too narrow, but the 4f levels that are left out, above all Pr's and Tb's, can really lie inside a wide gap, and make the real one narrower still."], "structure": {"cell": {"a": 9.77, "c": 11.289}, "sites": [["Sr", "18e", 0.3694, 0, 0.25], ["Ho", "6a", 0, 0, 0.25], ["Rh", "6b", 0, 0, 0], ["O", "36f", 0.022, 0.1782, 0.387]], "relaxed_in": "r²SCAN", "starting_structure": "a calculated one from the Materials Project"}, "values": {"filled_shells": {"Ho 5d": {"electrons_per_atom": 1.3, "centre_eV": -3.43, "lower_mark_eV": -4.9, "upper_mark_eV": -1.5}, "Rh 4d": {"electrons_per_atom": 7.3, "centre_eV": -2.38, "lower_mark_eV": -4.8, "upper_mark_eV": -0.1}, "O 2p": {"electrons_per_atom": 5.1, "centre_eV": -2.94, "lower_mark_eV": -4.6, "upper_mark_eV": -1.3}}, "shares_within_0.3_eV_of_the_valence_band_top_percent": {"Rh 4d": 59, "O 2p": 36, "Sr 4d": 2, "Ho 5d": 1, "the rest": 2}, "shares_within_0.3_eV_of_the_conduction_band_bottom_percent": {"Rh 4d": 53, "O 2p": 32, "Sr 4d": 6, "Ho 5d": 1, "the rest": 8}, "shares_of_the_highest_filled_state_percent": {"Rh 4d": 57, "O 2p": 38, "Sr 4d": 2, "the rest": 2}, "shares_of_the_lowest_empty_state_percent": {"Rh 4d": 52, "O 2p": 27, "Sr 4d": 10, "Ho 5d": 3, "the rest": 8}}, "ground_state": {"method": "r²SCAN", "program": "our DFT code", "energy_above_hull_meV_per_atom": 0, "magnetic_order_without_4f_moments": "none"}, "run_times": {"this_property": ["Our DFT code, r²SCAN single point with density of states, 2 runs (22 atoms, 4×4×4 k-mesh, 8×8×8 k-mesh for the density of states): 23 to 25 s each on 16 vCPUs (AMD EPYC).", "Of these, the runs added for the analysis of the shells (methods run: r²SCAN) used 6.1 vCPU-minutes.", "Of these, the runs added for the analysis of the band edges (methods run: r²SCAN) used 6.7 vCPU-minutes.", "A calculation may also rest on runs that weren't added for it."]}}